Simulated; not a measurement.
{"formula": "Tb2Mn12P7", "space_group": "P-6", "property": "magnetic ground state among collinear orders", "method": {"name": "r²SCAN", "program": "our DFT code", "known_error": "On metals of V to Ni other than oxides and halides in our tests, it told rightly whether a magnet has a net moment or is an antiferromagnet in 82 of 96, made strong magnets' net moments 14% too large on average, and gave moments to 13 of 22 that have no magnetic order. Its competing phases and elements may have used any of our builds. Put on one zero, their energies agreed within 0.13 meV per atom in nine of ten, but about one magnetic run in fifty ended in another state."}, "notes": ["The moments are spins alone, and a site's is that within a sphere whose radius is about 0.4 of its atom's shortest bond.", "A label such as Mn1 counts that element's sites, in the structure's order.", "Tb is calculated as trivalent, with its 4f electrons held in the core, so their moment and levels are left out. Its PAW file is pslibrary's, regenerated with an added f projector that was set by agreement with VASP.", "Plain r²SCAN's moments in the antiferromagnetic metals that we tested were about right where the measured ones are large, but 1 to 2 μB too high where those are about 2 μB or less. Plain r²SCAN also gives moments, small or large, to many metals that have no magnetic order.", "r²SCAN's large moments on Mn made several metals' volumes over 5% too large in our tests."], "caution": "Some of these results are doubtful; see the notes after them.", "structure": {"cell": {"a": 9.655, "c": 3.683}, "sites": [["Tb", "1a", 0, 0, 0], ["Tb", "1d", "1/3", "2/3", 0.5], ["Mn", "3j", 0.0984, 0.3821, 0], ["Mn", "3j", 0.392, 0.2176, 0], ["Mn", "3k", 0.0509, 0.7643, 0.5], ["Mn", "3k", 0.5361, 0.1049, 0.5], ["P", "1e", "2/3", "1/3", 0], ["P", "3j", 0.0826, 0.621, 0], ["P", "3k", 0.2492, 0.0445, 0.5]], "relaxed_in": "r²SCAN", "starting_structure": "a calculated one from the Materials Project"}, "values": {"magnetic_order_without_4f_moments": "antiferromagnetic", "kind_of_order_is_decided_in_this_method": true, "net_moment_without_4f_moments_μB_per_formula_unit": 0.0, "site_moments_without_4f_moments_μB": {"Mn1": [3.09, -3.09, 3.04, -3.04], "Mn2": [2.85, -2.85, 2.82, -2.82], "Mn3": [2.92, -2.92, 2.86, -2.86], "Mn4": [3.74, -3.74, 3.69, -3.69], "P1": [0.05, -0.05]}, "list_of_orders": [{"order": "the ground state's order (spins opposed in none of the Mn2–Mn3 pairs at 2.66 Å, all of the Mn1–Mn2 pairs at 2.68 Å and all of the Mn3–Mn4 pairs at 2.79 Å)", "energy_meV_per_magnetic_atom": -125}, {"order": "spins opposed in none of the Mn2–Mn3 pairs at 2.66 Å, 2/3 of the Mn1–Mn2 pairs at 2.68 Å and all of the Mn3–Mn4 pairs at 2.79 Å", "energy_meV_per_magnetic_atom": -118}, {"order": "spins opposed in none of the Mn2–Mn3 pairs at 2.66 Å, none of the Mn1–Mn2 pairs at 2.68 Å and all of the Mn3–Mn4 pairs at 2.79 Å", "energy_meV_per_magnetic_atom": -64}, {"order": "spins opposed in all of the Mn2–Mn3 pairs at 2.66 Å, all of the Mn1–Mn2 pairs at 2.68 Å and none of the Mn3–Mn4 pairs at 2.79 Å", "energy_meV_per_magnetic_atom": -41}, {"order": "parallel spins", "energy_meV_per_magnetic_atom": 0}]}, "ground_state": {"method": "r²SCAN", "program": "our DFT code", "energy_above_hull_meV_per_atom": 0}, "notes_on_the_results": {"notes": ["By their coarse meshes of k-points, the list's energies can be several meV off.", "Spins are parallel out to 2.67 Å, and opposed in all of the Mn1–Mn2 pairs at 2.68 Å and in 1/3 of the Mn1–Mn3 pairs at 2.69 Å.", "This is the lowest state found from 97 collinear starts. The list's distances and energies, per Mn, are from rougher runs with fewer k-points, on one structure close to the final one. With the two compared states relaxed and with the full k-points, this state lies 86 meV per Mn below parallel spins. The list leaves out further states, from −33 up.", "By our own fit to the orders' energies, the couplings compete. So a non-collinear order, which this search leaves out, is likely to be lower.", "In its magnetic order, a distortion strains the crystal by up to 0.2% and shifts atoms by up to 0.04 Å, which is averaged out in the structure that is given."]}}